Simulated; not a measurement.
{"formula": "WOBr4", "space_group": "I4/m", "property": "orbital make-up of the electronic states", "method": {"name": "r²SCAN+rVV10, with Löwdin's projections of the states", "program": "our DFT code", "known_error": "In our tests on 61 crystals, our DFT code and VASP agreed within 0.05 eV on a centre and 1 point on a share nine times in ten, but another choice of orbitals often changes a share by 10 to 60% of itself, and typically moves a centre by 0.1 eV, or by 0.3 for an early metal's d and 0.7 for a metal's p."}, "notes": ["Our DFT code projects the states on free atoms' orbitals, made orthogonal by Löwdin's method, and our own script averages over energy, so counts and shares are approximate.", "A shell's centre is the mean energy of the middle 80% of its filled states, over all its element's atoms, and its marks are the means around their 10% and 90% points. Its count includes its share of the bonds, so a formally empty shell has one too.", "What a shell has below the lowest energy that is counted, as in the 2s bands of N, O and F, is left out, so its count can be short.", "Energies are from the valence-band top, and states are counted down to −12 eV. A shell may have gaps between its marks, so its centre is a mean and needn't be a level. Weight in a distant band can pull a mark far out, and the centre too.", "The shares of the highest filled and the lowest empty state are means over any states that are degenerate with them. Those within 0.3 eV can differ, since a flatter band nearby can outweigh that state.", "The rest of the states lies in shells that aren't named, such as most elements' outer s, or in no orbital, as between the atoms. Most metals' empty p shells aren't projected on, so their neighbours' counts and shares take in part of that weight.", "These states are calculated without spin–orbit coupling, which would split Br 4p and W 5d.", "The remaining notes are on the crystal's structure and ground state.", "The gap of a halide in r²SCAN+rVV10 is typically 25 to 35% too narrow, by our tests.", "With spin–orbit coupling a gap in r²SCAN+rVV10 is usually too narrow, so it needn't be nearer the real one than the gap without."], "values": {"filled_shells": {"W 5d": {"electrons_per_atom": 3.7, "centre_eV": -3.79, "lower_mark_eV": -6.0, "upper_mark_eV": -1.4}, "O 2p": {"electrons_per_atom": 4.7, "centre_eV": -4.36, "lower_mark_eV": -7.0, "upper_mark_eV": -1.2}, "Br 4p": {"electrons_per_atom": 5.2, "centre_eV": -1.64, "lower_mark_eV": -4.0, "upper_mark_eV": -0.3}}, "shares_within_0.3_eV_of_the_valence_band_top_percent": {"Br 4p": 98, "W 5d": 1, "O 2p": 1}, "shares_within_0.3_eV_of_the_conduction_band_bottom_percent": {"W 5d": 61, "Br 4p": 37, "O 2p": 1, "the rest": 2}, "shares_of_the_highest_filled_state_percent": {"Br 4p": 100}, "shares_of_the_lowest_empty_state_percent": {"W 5d": 68, "Br 4p": 30, "the rest": 2}}, "structure": {"cell": {"a": 9.1, "c": 3.759}, "sites": [["W", "2a", 0, 0, 0], ["O", "2b", 0, 0, 0.5], ["Br", "8h", 0.0717, 0.2608, 0]], "relaxed_in": "r²SCAN+rVV10", "starting_structure": "a calculated one from the Alexandria database"}, "ground_state": {"method": "r²SCAN+rVV10", "program": "our DFT code", "energy_above_hull_meV_per_atom": 6, "magnetic_order": "none"}, "notes_on_the_results": {"notes": ["The remaining notes are on the crystal's structure and ground state.", "The crystal lies 6 meV per atom above another structure of this formula, one from the Materials Project in space group I4."]}, "run_times": {"this_property": ["Our DFT code, r²SCAN+rVV10 single point with density of states (6 atoms, 7×7×7 k-mesh, 16×16×16 k-mesh for the density of states): 19 s on 16 vCPUs (Intel Xeon)."]}}